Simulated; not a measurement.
{"formula": "YCrMoO6", "space_group": "P-31c", "property": "band gap and magnetic moments under pressure", "method": {"name": "r²SCAN+U (U = 1 eV on Cr and 2.7 eV on Mo), from cells of slightly less and more volume with the shape and atoms relaxed, at 0 K", "program": "dft", "known_error": "In our tests of r²SCAN on nine mostly stiff crystals without moments, the gap's dE/d ln V was on average 1.0 eV from the measured one and its dE/dP 7 meV per GPa, though a soft crystal's error per GPa can be many times that, and those tests say nothing of a magnet's slopes."}, "notes": ["The remaining notes are on the crystal's structure and ground state.", "In our tests on oxides, the gap in r²SCAN with a U missed measured ones by 0.5 eV on average, and was about as often too wide as too narrow.", "r²SCAN+U can choose the wrong magnetic order, or give one to a crystal that really has none."], "caution": "The crystal's structure or ground state is in some doubt; see the notes after the results.", "values": {"gap_slope_with_pressure_meV_per_GPa": -9.5, "gap_slope_with_log_volume_eV": 1.5, "least_direct_gap_slope_with_log_volume_eV": 1.86, "log_moment_slope_with_log_volume": 0.1, "hydrostatic_bulk_modulus_GPa": 159}, "structure": {"cell": {"a": 5.089, "c": 9.707}, "sites": [["Y", "2b", 0, 0, 0], ["Cr", "2c", "1/3", "2/3", 0.25], ["Mo", "2d", "2/3", "1/3", 0.25], ["O", "12i", 0.009, 0.366, 0.6404]], "relaxed_in": "r²SCAN+U (U = 1 eV on Cr and 2.7 eV on Mo)", "starting_structure": "a calculated one from the Open Quantum Materials Database"}, "ground_state": {"method": "r²SCAN+U", "program": "dft", "energy_above_hull_meV_per_atom": 47, "band_gap_eV": 1.61, "magnetic_order": "ferromagnetic", "kind_of_order_is_decided_in_this_method": false}, "notes_on_the_results": {"notes": ["With 2% less and more volume (steps of 0.02 in ln V), and the shape and atoms relaxed, in the same magnetic order, the pressure changes by +3.30 and −3.05 GPa, which is a bulk modulus of 159 GPa. Each 1% of volume changes a by 0.22% and c by 0.56%.", "The r²SCAN+U gap changes by −30 meV when squeezed and by +30 meV when stretched, so dE/d ln V is 1.50 eV and dE/dP is −9.5 meV per GPa.", "The least direct gap changes by −37 meV when squeezed and by +37 meV when stretched, so its dE/d ln V is 1.86 eV and its dE/dP is −11.7 meV per GPa.", "The integral of the spin density's size, which is 0.36 μB per atom, changes by −0.20% when squeezed and by +0.22% when stretched, so d ln m/d ln V is 0.10. The net moment doesn't change.", "The remaining notes are on the crystal's structure and ground state.", "The magnetic order is undecided, since the lowest states are too close to rank with confidence.", "The gap depends on the order: in r²SCAN+U and on the same k-points, another state, with opposed spins and no net moment, has a gap that is 0.12 eV wider."]}, "run_times": {"this_property": ["r²SCAN+U relaxation in a fixed cell, 5 runs (18 atoms, 256 k-points, spin-polarised): from 16 s (2 steps) to 27 s (3 steps) on 16 vCPUs (AMD EPYC), summing to 1.8 min.", "r²SCAN+U single point with band energies, 3 runs (18 atoms, 256 k-points, bands at 31 k-points, spin-polarised): 14 to 20 s each on 16 vCPUs (AMD EPYC), summing to 50 s.", "Together these used 42 vCPU-minutes."]}}